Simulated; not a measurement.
{"series": "A molecule breaks one of a surface atom's bonds (the etchant: HCl; the proton's relay: none; the surface: Ge(110), with one H on each top Ge atom; the site: 1; the bond: to *Ge (a back bond); the atom's bonds to the solid: 3)", "what_changes": "the atom's end groups", "about": "These values are gathered from the members' own records, and the series may have further members that aren't given here. A pair of members is compared in the methods that have both. The methods disagree on it if two put it in opposite orders, each by more than any stated margin, and it's otherwise too close to tell if one is within that margin. Signs are counted likewise. A percentage is null where the mean size is within the margin. Agreement between methods doesn't show that they're right.", "quantities": [{"quantity": "the barrier from the lowest earlier minimum on the surface to the saddle, in eV", "methods_and_checks": ["Plane-wave PAW DFT on slabs in VASP 6.6.1, with no zero-point terms. A learned potential proposed the structures, r²SCAN+rVV10 converged them, and any other method is a single point on those. Where 17 saddles from the same search were set against experiments, mostly for small molecules on silicon and metals, r²SCAN+rVV10's energy from the gas was off by 0.38 eV on average (70% of their mean size), and too low in 16. Against seven measured activation energies of eliminations from silanes, halodisilanes and germanes in the gas, r²SCAN+rVV10 with zero-point terms was off by 0.18 eV on average (8%), and missed our mark on the changes between like reactions (0.28 eV off, or about 100% of their mean size). On those molecules ωB97M-V (7%) and CCSD(T) (5%) met our marks. The highest step of one atom's removal didn't predict the measured activation energies of eight whole etches of Si and SiO₂, and missed our mark. Three of those, all by halogens or their atoms, had a stage for which no path to a stable product was found, and the other five were off by 0.8 eV on average (about 80%). These checks, and any counts of repeated searches, are from calculations in our DFT code, another code. The quickest 26 of 28 steps that were searched afresh in both codes had the same sort of outcome, though in one a search found only a part of the path. Their r²SCAN+rVV10 barriers and other energies differed by a mean 0.018 eV (under 2%), and by at most 0.05 eV but for two reaction energies (0.13 and 0.28 eV), whose searches probably found different products. The other 2 weren't compared. RPBE has no dispersion term, so can put a state that dispersion binds, as it does a large adsorbed molecule, far too high. The methods' agreement is therefore also counted without it. A value “on a cluster” is a hybrid's on the slab, corrected to the named method on a cluster that is cut from it, and so isn't independent of that hybrid's."], "agreement": {"margin": 0.03, "all methods but RPBE and ωB97M-V on a cluster": {"on_each_pair's_order": {"agree": 3, "disagree": 0}}, "all methods": {"on_each_pair's_order": {"agree": 2, "disagree": 0, "too_close_to_tell": 1}}, "HSE06-D3(BJ) against r²SCAN+rVV10": {"on_each_pair's_order": {"agree": 3, "disagree": 0}, "mean_difference": 0.05, "mean_absolute_difference_as_percent_of_the_mean_size": 2.6}, "rev-vdW-DF2 against r²SCAN+rVV10": {"on_each_pair's_order": {"agree": 3, "disagree": 0}, "mean_difference": -0.207, "mean_absolute_difference_as_percent_of_the_mean_size": 10.7}, "RPBE against r²SCAN+rVV10": {"on_each_pair's_order": {"agree": 2, "disagree": 0, "too_close_to_tell": 1}, "mean_difference": 0.0767, "mean_absolute_difference_as_percent_of_the_mean_size": 4.3}, "ωB97M-V on a cluster against r²SCAN+rVV10": {"on_each_pair's_order": {"agree": 3, "disagree": 0}, "mean_difference": 0.25, "mean_absolute_difference_as_percent_of_the_mean_size": 13.0}}}, {"quantity": "the largest rise on the whole way from the reactants to the products, any desorption included, in eV", "methods_and_checks": ["Plane-wave PAW DFT on slabs in VASP 6.6.1, with no zero-point terms. A learned potential proposed the structures, r²SCAN+rVV10 converged them, and any other method is a single point on those. Where 17 saddles from the same search were set against experiments, mostly for small molecules on silicon and metals, r²SCAN+rVV10's energy from the gas was off by 0.38 eV on average (70% of their mean size), and too low in 16. Against seven measured activation energies of eliminations from silanes, halodisilanes and germanes in the gas, r²SCAN+rVV10 with zero-point terms was off by 0.18 eV on average (8%), and missed our mark on the changes between like reactions (0.28 eV off, or about 100% of their mean size). On those molecules ωB97M-V (7%) and CCSD(T) (5%) met our marks. The highest step of one atom's removal didn't predict the measured activation energies of eight whole etches of Si and SiO₂, and missed our mark. Three of those, all by halogens or their atoms, had a stage for which no path to a stable product was found, and the other five were off by 0.8 eV on average (about 80%). These checks, and any counts of repeated searches, are from calculations in our DFT code, another code. The quickest 26 of 28 steps that were searched afresh in both codes had the same sort of outcome, though in one a search found only a part of the path. Their r²SCAN+rVV10 barriers and other energies differed by a mean 0.018 eV (under 2%), and by at most 0.05 eV but for two reaction energies (0.13 and 0.28 eV), whose searches probably found different products. The other 2 weren't compared. RPBE has no dispersion term, so can put a state that dispersion binds, as it does a large adsorbed molecule, far too high. The methods' agreement is therefore also counted without it. A value “on a cluster” is a hybrid's on the slab, corrected to the named method on a cluster that is cut from it, and so isn't independent of that hybrid's."], "agreement": {"margin": 0.03, "all methods but RPBE and ωB97M-V on a cluster": {"on_each_pair's_order": {"agree": 3, "disagree": 0}}, "all methods": {"on_each_pair's_order": {"agree": 2, "disagree": 0, "too_close_to_tell": 1}}, "HSE06-D3(BJ) against r²SCAN+rVV10": {"on_each_pair's_order": {"agree": 3, "disagree": 0}, "mean_difference": 0.05, "mean_absolute_difference_as_percent_of_the_mean_size": 2.6}, "rev-vdW-DF2 against r²SCAN+rVV10": {"on_each_pair's_order": {"agree": 3, "disagree": 0}, "mean_difference": -0.207, "mean_absolute_difference_as_percent_of_the_mean_size": 10.7}, "RPBE against r²SCAN+rVV10": {"on_each_pair's_order": {"agree": 2, "disagree": 0, "too_close_to_tell": 1}, "mean_difference": 0.0933, "mean_absolute_difference_as_percent_of_the_mean_size": 5.2}, "ωB97M-V on a cluster against r²SCAN+rVV10": {"on_each_pair's_order": {"agree": 3, "disagree": 0}, "mean_difference": 0.25, "mean_absolute_difference_as_percent_of_the_mean_size": 13.0}}}, {"quantity": "the saddle's energy from the gas, in eV", "methods_and_checks": ["Plane-wave PAW DFT on slabs in VASP 6.6.1, with no zero-point terms. A learned potential proposed the structures, r²SCAN+rVV10 converged them, and any other method is a single point on those. Where 17 saddles from the same search were set against experiments, mostly for small molecules on silicon and metals, r²SCAN+rVV10's energy from the gas was off by 0.38 eV on average (70% of their mean size), and too low in 16. Against seven measured activation energies of eliminations from silanes, halodisilanes and germanes in the gas, r²SCAN+rVV10 with zero-point terms was off by 0.18 eV on average (8%), and missed our mark on the changes between like reactions (0.28 eV off, or about 100% of their mean size). On those molecules ωB97M-V (7%) and CCSD(T) (5%) met our marks. The highest step of one atom's removal didn't predict the measured activation energies of eight whole etches of Si and SiO₂, and missed our mark. Three of those, all by halogens or their atoms, had a stage for which no path to a stable product was found, and the other five were off by 0.8 eV on average (about 80%). These checks, and any counts of repeated searches, are from calculations in our DFT code, another code. The quickest 26 of 28 steps that were searched afresh in both codes had the same sort of outcome, though in one a search found only a part of the path. Their r²SCAN+rVV10 barriers and other energies differed by a mean 0.018 eV (under 2%), and by at most 0.05 eV but for two reaction energies (0.13 and 0.28 eV), whose searches probably found different products. The other 2 weren't compared. RPBE has no dispersion term, so can put a state that dispersion binds, as it does a large adsorbed molecule, far too high. The methods' agreement is therefore also counted without it. A value “on a cluster” is a hybrid's on the slab, corrected to the named method on a cluster that is cut from it, and so isn't independent of that hybrid's."], "agreement": {"margin": 0.03, "all methods but RPBE and ωB97M-V on a cluster": {"on_each_pair's_order": {"agree": 3, "disagree": 0}}, "all methods": {"on_each_pair's_order": {"agree": 3, "disagree": 0}}, "HSE06-D3(BJ) against r²SCAN+rVV10": {"on_each_pair's_order": {"agree": 3, "disagree": 0}, "mean_difference": 0.03, "mean_absolute_difference_as_percent_of_the_mean_size": 1.8}, "rev-vdW-DF2 against r²SCAN+rVV10": {"on_each_pair's_order": {"agree": 3, "disagree": 0}, "mean_difference": -0.2, "mean_absolute_difference_as_percent_of_the_mean_size": 11.8}, "RPBE against r²SCAN+rVV10": {"on_each_pair's_order": {"agree": 3, "disagree": 0}, "mean_difference": 0.31, "mean_absolute_difference_as_percent_of_the_mean_size": 18.3}, "ωB97M-V on a cluster against r²SCAN+rVV10": {"on_each_pair's_order": {"agree": 3, "disagree": 0}, "mean_difference": 0.267, "mean_absolute_difference_as_percent_of_the_mean_size": 15.7}}}, {"quantity": "the adsorption energy, in eV", "methods_and_checks": ["Plane-wave PAW DFT on slabs in VASP 6.6.1, with no zero-point terms. A learned potential proposed the structures, r²SCAN+rVV10 converged them, and any other method is a single point on those. Where 17 saddles from the same search were set against experiments, mostly for small molecules on silicon and metals, r²SCAN+rVV10's energy from the gas was off by 0.38 eV on average (70% of their mean size), and too low in 16. Against seven measured activation energies of eliminations from silanes, halodisilanes and germanes in the gas, r²SCAN+rVV10 with zero-point terms was off by 0.18 eV on average (8%), and missed our mark on the changes between like reactions (0.28 eV off, or about 100% of their mean size). On those molecules ωB97M-V (7%) and CCSD(T) (5%) met our marks. The highest step of one atom's removal didn't predict the measured activation energies of eight whole etches of Si and SiO₂, and missed our mark. Three of those, all by halogens or their atoms, had a stage for which no path to a stable product was found, and the other five were off by 0.8 eV on average (about 80%). These checks, and any counts of repeated searches, are from calculations in our DFT code, another code. The quickest 26 of 28 steps that were searched afresh in both codes had the same sort of outcome, though in one a search found only a part of the path. Their r²SCAN+rVV10 barriers and other energies differed by a mean 0.018 eV (under 2%), and by at most 0.05 eV but for two reaction energies (0.13 and 0.28 eV), whose searches probably found different products. The other 2 weren't compared. RPBE has no dispersion term, so can put a state that dispersion binds, as it does a large adsorbed molecule, far too high. The methods' agreement is therefore also counted without it. A value “on a cluster” is a hybrid's on the slab, corrected to the named method on a cluster that is cut from it, and so isn't independent of that hybrid's."], "agreement": {"margin": 0.03, "all methods but RPBE and ωB97M-V on a cluster": {"on_each_pair's_order": {"agree": 3, "disagree": 0}}, "all methods": {"on_each_pair's_order": {"agree": 2, "disagree": 0, "too_close_to_tell": 1}}, "HSE06-D3(BJ) against r²SCAN+rVV10": {"on_each_pair's_order": {"agree": 3, "disagree": 0}, "mean_difference": -0.0233, "mean_absolute_difference_as_percent_of_the_mean_size": 10.3}, "rev-vdW-DF2 against r²SCAN+rVV10": {"on_each_pair's_order": {"agree": 3, "disagree": 0}, "mean_difference": 0.0, "mean_absolute_difference_as_percent_of_the_mean_size": 2.9}, "RPBE against r²SCAN+rVV10": {"on_each_pair's_order": {"agree": 2, "disagree": 0, "too_close_to_tell": 1}, "mean_difference": 0.23, "mean_absolute_difference_as_percent_of_the_mean_size": 101.5}, "ωB97M-V on a cluster against r²SCAN+rVV10": {"on_each_pair's_order": {"agree": 3, "disagree": 0}, "mean_difference": 0.0133, "mean_absolute_difference_as_percent_of_the_mean_size": 5.9}}}, {"quantity": "the reaction energy, in eV"}]}